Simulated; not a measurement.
{"formula": "Nb5Si3", "space_group": "I4/mcm", "property": "relaxed structure and ground state", "method": {"name": "PBE0", "program": "dft", "in_general": "The crystal is relaxed with density functional theory in a plane-wave PAW code, using PBE0, a hybrid functional with a quarter of exact exchange, with spin. DFT starts from a learned potential's guess (PET-MAD or PET-OMat) where that lies near the starting structure, and from the starting structure too where the guess goes far. A few collinear magnetic orders are tried wherever a moment survives, and the relaxation keeps the starting symmetry unless such an order lowers it. All this is at 0 K, for perfectly ordered crystals, without zero-point energy, spin–orbit coupling, a Hubbard U or long-range dispersion forces. Here r²SCAN relaxes each crystal first and searches its magnetic orders. PBE0 then relaxes it again on a coarser k-mesh, and its energy is corrected to the usual mesh by the change that r²SCAN shows between the two. In HSE06, where we tested it, that leaves an error of about 2 meV per atom in an insulator, and up to 20 in a metal. Where both functionals give a crystal no moments and a gap of over 0.15 eV, and r²SCAN shows that the coarser mesh displaces its structure, that is corrected in the same way."}, "notes": ["PBE0 began from r²SCAN's result, and ran on a coarser k-mesh. Its energy is corrected to the usual mesh by the change that r²SCAN shows between the two, which in a metal leaves it uncertain by 5 to 20 meV per atom."], "structure": {"cell": {"a": 6.548, "c": 11.866}, "sites": [["Nb", "4c", 0, 0, 0], ["Nb", "16l", 0.1667, 0.6667, 0.1488], ["Si", "4a", 0, 0, 0.25], ["Si", "8h", 0.371, 0.871, 0]], "relaxed_in": "PBE0", "starting_structure": "a measured one from the Crystallography Open Database", "before_relaxation": {"space_group": "I4/mcm", "cell": {"a": 6.57, "c": 11.884}, "sites": [["Nb", "4c", 0, 0, 0], ["Nb", "16l", 0.166, 0.666, 0.15], ["Si", "4a", 0, 0, 0.25], ["Si", "8h", 0.375, 0.875, 0]]}}, "values": {"volume_Å3_per_atom": 15.9, "density_g_per_cm3": 7.17, "formation_energy_eV_per_atom": -0.853, "band_gap_eV": 0.0, "magnetic_order": "none"}, "measured": ["Measured at an unlisted temperature: a = 6.570 Å and c = 11.884 Å (Monatshefte für Chemie 86, 859, 1955; COD 1528784). The relaxed volume is 0.8% smaller. In the measured cell, the relaxed fractional coordinates put every atom within 0.04 Å of its measured place. One Si atom's nearest Si in the measured crystal lies at 2.32 Å, and in the relaxed one those two lie 2.39 Å apart. Either the calculation or the measurement may be at fault, since published coordinates are often much less sure than the cell."], "notes_on_the_results": {"notes": ["Relaxed Nb₅Si₃: space group I4/mcm, 16 atoms in the primitive cell, 15.90 Å³ per atom, 7.17 g/cm³", "Neighbours: Nb1 has 6 Si (4 at 2.57 and 2 at 2.97 Å) and 8 Nb at 3.01 Å. Nb2 has 5 Si (1 at 2.59, 2 at 2.63 and 2 at 2.72 Å) and 11 Nb at 2.85 to 3.53 Å. Si1 has 10 Nb (8 at 2.72 and 2 at 2.97 Å). Si2 has 1 Si at 2.39 Å and 8 Nb (2 at 2.57, 2 at 2.59 and 4 at 2.63 Å).", "Formation energy: −0.853 eV per atom, from bcc Nb (space group Im-3m) and Si (space group Fd-3m).", "Magnetism: no moments. No lower state with moments came from a search in r²SCAN, or from a start with high spins in PBE0.", "r²SCAN had relaxed the crystal to 16.11 Å³ per atom.", "Band gap (PBE0): none, so it is a metal."]}, "run_times": {"this_calculation": ["r²SCAN single point, 5 runs (16 atoms): from 7 s (147 k-points, light settings) to 15 s (75 k-points) on 4 vCPUs, summing to 61 s.", "r²SCAN single point, 2 runs (16 atoms, 432 k-points): 6 s each on 16 vCPUs (AMD EPYC).", "r²SCAN relaxation (16 atoms, 144 k-points, 5 steps): 7 s on 16 vCPUs (AMD EPYC).", "PBE0 single point, 3 runs (16 atoms, 75 k-points): from 59 s to 7.6 min (spin-polarised) on 16 vCPUs, summing to 14 min.", "PBE0 relaxation (16 atoms, 75 k-points, 6 steps): 12 min on 16 vCPUs (Intel Xeon).", "Together these used 7.1 vCPU-hours."]}}